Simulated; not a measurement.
{"formula": "Na4FeSbO6", "space_group": "C2", "property": "magnetic ordering temperature, exchange couplings and magnons", "method": {"name": "r²SCAN+U (U = 2.5 eV on Fe) fit to collinear orders' energies, with a classical Monte Carlo", "program": "The DFT code and UppASD 6.0.2", "known_error": "On oxides and fluorides with a U it was mostly too low, and came within a quarter of the measured ordering temperature for 7 of 9 in our first test but only 1 of 11 in a second, where it gave 0.1 to 2 times the measured one, and it was far too high for a ferromagnetic iodide."}, "notes": ["These values belong to the calculated collinear order, which may well not be the real one, and another order would have others.", "The couplings are from the energies of collinear orders, with the relaxed crystal held. 10 runs were made, in cells of up to 24 atoms. The k-meshes have 40 to 48 points.", "They are fitted to E = −Σ J e·e over pairs of unit vectors, so a positive J favours parallel spins. There are 5 couplings, out to 7.2 Å, which take in those of longer bonds. They have as many terms as there are energies, so nothing tests the fit.", "The model leaves out anisotropy, which can hold a collinear order against a small gain.", "The Curie–Weiss temperature is much rougher than an ordering temperature, and can have the wrong sign where couplings compete.", "A coupling's neighbours are the number of such pairs that an atom of its first site has, on average.", "With the same couplings, quantum spins S would have mean-field and Curie–Weiss temperatures (S + 1)/S times as large as these classical ones.", "With a U the couplings and magnons may still be too strong. Classical spins order too low, which can hide that in the temperature.", "The values leave out spin–orbit coupling.", "The remaining notes are on the crystal's structure and ground state.", "In our tests on oxides, the gap in r²SCAN with a U missed measured ones by 0.5 eV on average, and was about as often too wide as too narrow.", "r²SCAN+U can choose the wrong magnetic order, or give one to a crystal that really has none."], "caution": "Some of these results are doubtful; see the notes after them.", "values": {"neel_temperature_K": null, "mean_field_temperature_K": null, "curie_weiss_temperature_K": -16, "model_keeps_the_order": false, "magnon_bandwidth_meV": null, "mean_spins_with_what_they_induce_μB": {"Fe": 5.0}, "chief_couplings": [{"pair": "Fe–Fe", "distance_Å": 5.42, "neighbours": 2, "spins": "opposed", "J_meV": -0.68}, {"pair": "Fe–Fe", "distance_Å": 5.42, "neighbours": 4, "spins": "half opposed", "J_meV": -0.6}, {"pair": "Fe–Fe", "distance_Å": 5.7, "neighbours": 2, "spins": "parallel", "J_meV": 0.02}, {"pair": "Fe–Fe", "distance_Å": 6.47, "neighbours": 2, "spins": "opposed", "J_meV": -0.16}, {"pair": "Fe–Fe", "distance_Å": 7.19, "neighbours": 4, "spins": "half opposed", "J_meV": -0.03}]}, "structure": {"cell": {"a": 5.424, "b": 9.38, "c": 5.696, "beta": 108.94}, "sites": [["Na", "2a", 0, 0, 0], ["Na", "2a", 0, 0.3158, 0], ["Na", "2a", 0, 0.6643, 0], ["Na", "2b", 0, 0.1589, 0.5], ["Fe", "2b", 0, 0.8269, 0.5], ["Sb", "2b", 0, 0.4918, 0.5], ["O", "4c", 0.199, 0.6548, 0.7086], ["O", "4c", 0.2496, 0.8469, 0.2914], ["O", "4c", 0.2369, 0.475, 0.293]], "relaxed_in": "r²SCAN+U (U = 2.5 eV on Fe)", "starting_structure": "a guess, made by putting other elements into another crystal's structure, and relaxing or resizing it with learned potentials"}, "ground_state": {"method": "r²SCAN+U", "program": "dft", "energy_above_hull_meV_per_atom": 0, "magnetic_order": "antiferromagnetic"}, "notes_on_the_results": {"notes": ["All of one atom's couplings add up to: Fe +1.73 meV. In such a sum each counts as positive where it favours this order. In the model, parallel spins lie 2.9 meV per spin above this order, with the structure held.", "Cooled in UppASD, the model ends in a spiral or canted state, 0.25 meV per spin below this order. That gain is 22.1% of the cooled state's energy. In that state the Fe–Fe pairs at 5.42 Å that are parallel in this order have a mean cosine of −0.38, and the Fe–Fe pairs at 5.42 Å that are opposed in this order have a mean cosine of −0.54.", "In a classical Monte Carlo (UppASD) the cooled state orders at 4.4 K, against 8.5 K in mean field. Since that state isn't the collinear order that was calculated, neither of its temperatures is given as a value."]}, "run_times": {"this_property": ["r²SCAN+U single point, 10 runs (24 atoms, spin-polarised): from 9 s (40 k-points) to 17 s (48 k-points) on 16 vCPUs (Intel Xeon), summing to 2.1 min.", "UppASD, classical Heisenberg Monte Carlo temperature scan with the model's ground state (2 spins and 14 couplings per cell, supercells of some thousands of spins): 1.7 min on 16 vCPUs (AMD EPYC).", "Together these used 61 vCPU-minutes."]}}